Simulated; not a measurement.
{"subject": "Diffusion of one W adatom at a B step (with a triangular microfacet) of Au(111)", "series": ["Adatoms at a B step (with a triangular microfacet) of Au(111), in which the adatom changes", "W adatoms at a B step (with a triangular microfacet) of metals' close-packed faces, in which the substrate's metal changes"], "substrate": "The cell has Au₉₆ and one adatom, in 11.60 × 13.60 Å at 90°, and is 25.6 Å high. It was cut from the fcc crystal (a = 4.101 Å in r²SCAN+rVV10), with close-packed rows along x, and its lowest 48 atoms are held. The slab is the vicinal (3 3 2) face, whose straight steps have no kinks and lie only five or six rows apart. The clean slab was relaxed in each semilocal method, also from one random shake, which found nothing lower by over 0.02 eV. No other reconstruction was tried, whatever the real face does.", "method": {"r²SCAN+rVV10": "Plane-wave PAW in the DFT code, with a cutoff of 450 eV (the middle of a smooth one), 3 × 3 k-points centred on Γ, Gaussian smearing of 0.15 eV extrapolated to zero, and a dipole correction. Spin is collinear, with a free moment. Each site and saddle is converged to 0.03 eV/Å on DFT's own forces, and each saddle's DFT curvature along its path is negative or nearly zero, unless a doubt says otherwise. Forces had an SCF tolerance of 1e-6 eV an atom, which is looser than the default. Each energy had the default, and the program's search for lower electronic states.", "PBEsol": "Converged in the same way at its own lattice constant (-0.4%), with a cutoff of 420 eV. Its points began at r²SCAN+rVV10's, and it had no search of its own for other sites or paths.", "RPBE": "Converged in the same way at its own lattice constant (+2.4%), with a cutoff of 420 eV. r²SCAN+rVV10's points didn't give its barriers, so it had a search of its own, from those paths.", "search": "The learned potential PET-MAD-S v1.6.0 and then PET-OMat-S v1.0.0, corrected to this case's 27 r²SCAN+rVV10 points, proposed the structures. From 19 unlike places it found 4 sites and traced 4 paths between sites. Exchange with the surface's atoms isn't covered. Every energy here is DFT's, but which sites a saddle joins, and the stability of each point in other directions, rest on that corrected potential.", "left_out": "The energies have no zero-point or thermal part, and no spin–orbit coupling. The cell is neutral, and the surface has no defects but those named."}, "known_errors": ["Against 5 measured barriers along steps, r²SCAN+rVV10's median error is 35% (0.27 eV), and against 10 measured Ehrlich–Schwoebel barriers it is 0.15 eV (120% of their mean size), with 0.68 eV the worst. PBEsol's are 39% and 136%, and RPBE's 30% and 98%. Always guessing the median measured value would err by 18% and 0.05 eV (44%), so both miss our marks. It was noticed afterwards that one measured descent probably counts from a trap at the step's brink. Counted so, r²SCAN+rVV10's median error falls to 0.10 eV (85%), which still misses. Real steps have kinks, at which descent can be easier. On flat faces, mostly of metals, r²SCAN+rVV10's barriers have a median error of 26% against 87 measurements, which misses our mark of 20%.", "Against 26 measured adsorption energies of metal atoms, nearly all on metals, r²SCAN+rVV10's median error is 26% (0.53 eV; always guessing the measured median gives 15%), and it binds too strongly in 21. That misses our mark of 10%.", "A harder search from other starts, begun on another potential, was made for 7 random cases of this sort (1 slower one had not ended, and may do worse). It changed none of 27 barriers by over 0.03 eV, and 1 more had a value in only one of the searches. Rearranged structures are only met by chance, and it met one over 0.1 eV below the usual search's lowest in none of those cases.", "In 4 random cases at steps, one more layer with a finer k-mesh and more vacuum changed barriers by a mean of 0.02 eV (4% of their mean size) and at most 0.05 eV, and adsorption energies by a mean of 0.01 eV (1% or less of their mean size) and at most 0.01 eV. It changed one case's Ehrlich–Schwoebel barriers by more, from +0.09 to -0.06 eV by a hop, and from -0.07 to -0.16 by exchange. Wider terraces weren't tried. "], "meanings": "An adsorption energy is from the clean slab and the free atom, and is negative where the atom binds. The terrace's hop runs along the step, between the first and second rows behind the edge's own. A barrier for descending counts from the lowest site at the brink, or from the terrace's if the brink has none. An Ehrlich–Schwoebel barrier is the descent's saddle less that of the terrace's hop. In an exchange the adatom takes the place of an atom of the edge, and pushes it out to the step's foot. Exchange on the terrace and along the foot isn't covered, though on some (100) faces it is the terrace's easier move.", "doubts": ["Some of these results are doubtful; see the notes after them."], "energies_eV": {"adsorption energy in the rearranged structure": {"r²SCAN+rVV10": -5.502}}, "not_found": ["r²SCAN+rVV10 has no barrier for hopping along the step's foot, as the paths that were tried lead down into a rearranged structure.", "RPBE has no barrier for hopping along the step's foot, as its search found no stable site or no path for that.", "r²SCAN+rVV10 has no barrier for descending by a hop, as the paths that were tried lead down into a rearranged structure.", "RPBE has no barrier for descending by a hop, as its search found no stable site or no path for that."], "sites_and_saddles_in_r²SCAN+rVV10": {"terrace site": {"nearest_neighbours_A": "1 Au at 2.58, 1 Au at 2.59, 1 Au at 2.79, 1 Au at 2.82", "distance_beyond_the_edge's_row_A": -4.92, "height_over_the_edge's_row_A": 2.03, "most_displaced_atom_of_the_slab": "Au, by 0.34 Å", "adatom's_Bader_charge_e": 0.74, "adatom's_Hirshfeld_moment_muB": 3.41, "cell's_moment_muB": 3.49, "change_in_the_work_function_eV": -0.39, "atoms_around_the_adatom_A": "W 0.00 0.00 0.00; Au -1.70 0.42 -1.90; Au 1.70 0.42 -1.90; Au 0.00 -1.94 -2.00; Au 0.00 2.60 -1.09; Au 2.95 -2.03 -2.23; Au -2.95 -2.03 -2.23"}, "saddle on the terrace": {"nearest_neighbours_A": "1 Au at 2.58, 1 Au at 2.61, 1 Au at 2.69", "distance_beyond_the_edge's_row_A": -3.93, "height_over_the_edge's_row_A": 2.07, "most_displaced_atom_of_the_slab": "Au, by 0.24 Å", "adatom's_Bader_charge_e": 0.7, "adatom's_Hirshfeld_moment_muB": 3.59, "cell's_moment_muB": 3.65, "change_in_the_work_function_eV": -0.41, "adatom's_rough_share_of_the_motion_along_the_path": 0.52, "atoms_around_the_adatom_A": "W 0.00 0.00 0.00; Au 1.34 -0.67 -2.10; Au -0.41 2.03 -1.59; Au -1.80 -0.55 -1.91; Au 2.52 1.78 -1.46; Au -0.29 -2.93 -2.40; Au -3.26 1.87 -1.55"}, "rearranged structure": {"energy_over_the_terrace_site_eV": -2.38, "nearest_neighbours_A": "1 Au at 2.55, 1 Au at 2.68, 1 Au at 2.71, 1 Au at 2.72, 1 Au at 2.74, 1 Au at 2.75, 1 Au at 2.77, 1 Au at 2.78, 1 Au at 2.80, 1 Au at 3.02", "distance_beyond_the_edge's_row_A": -5.74, "height_over_the_edge's_row_A": -0.03, "most_displaced_atom_of_the_slab": "Au, by 4.53 Å, with its neighbours 1 W at 2.55 Å", "adatom's_Bader_charge_e": 1.3, "adatom's_Hirshfeld_moment_muB": 0.65, "cell's_moment_muB": 0.87, "change_in_the_work_function_eV": -0.04, "atoms_around_the_adatom_A": "W 0.00 0.00 0.00; Au 1.12 -0.64 2.20; Au -1.34 2.17 0.84; Au -1.32 -2.36 -0.12; Au -1.39 -0.32 -2.32; Au 1.50 -0.31 -2.27; Au 1.49 2.13 0.88; Au -2.75 -0.09 0.33; Au 0.08 2.12 -1.79; Au 1.50 -2.36 -0.09; Au 3.01 -0.06 0.23; Au 0.08 -2.82 -2.74; Au -2.83 2.14 -1.82; Au 2.99 2.16 -1.80"}}, "clean_surface": {"work_function_eV": {"r²SCAN+rVV10": 5.19, "PBEsol": 5.21, "RPBE": 4.96}}, "free_atom": {"moment_muB": {"r²SCAN+rVV10": 6.0, "PBEsol": 6.0, "RPBE": 6.0}, "note": "Each is that method's lowest state, while the real atom has 4 unpaired electrons (by ASE's table)."}, "notes_on_the_results": {"doubts": ["In r²SCAN+rVV10 a path between sites leads down into a rearranged structure, on the corrected potential. It wasn't counted as a hop, so the atom may well sink or react before it hops, and no rates are given.", "At the rearranged structure an atom far from the adatom has moved by 1.9 Å, so its energy probably depends on the cell's size."]}, "run_times": ["r²SCAN+rVV10 relaxation of a bulk metal in the DFT code (1 atoms): 8 s on 8 vCPUs (AMD EPYC).", "r²SCAN+rVV10 relaxation of a clean slab (96 atoms): 1,033 s on 16 vCPUs (Intel Xeon).", "search for sites and paths on the learned potential PET-MAD-S v1.6.0 (97 atoms): 540 s on 8 vCPUs (AMD EPYC).", "r²SCAN+rVV10 single points that steer the search in the DFT code, 8 runs (97 atoms): 372 to 1,104 s each on 16 vCPUs (AMD EPYC, AMD EPYC 9755, Intel Xeon, Intel Xeon 6975P-C).", "search for sites and paths on the learned potential PET-OMat-S v1.0.0, corrected to the DFT points so far, 7 runs (97 atoms): 198 to 779 s each on 8 vCPUs (AMD EPYC, Intel Xeon).", "r²SCAN+rVV10 points that settle a minimum, and its search for lower states, in the DFT code, 4 runs (97 atoms): 721 to 1,672 s each on 16 vCPUs (AMD EPYC, Intel Xeon, Intel Xeon 6975P-C).", "r²SCAN+rVV10 points that settle a saddle, and its search for lower states, in the DFT code, 2 runs (97 atoms): 1,280 to 2,758 s each on 16 vCPUs (Intel Xeon, Intel Xeon 6975P-C).", "r²SCAN+rVV10 single point of a clean slab, with the search for lower states, in the DFT code (96 atoms): 1,670 s on 16 vCPUs (Intel Xeon).", "r²SCAN+rVV10 states of a free atom in the DFT code (1 atoms): 31 s on 8 vCPUs (AMD EPYC).", "r²SCAN+rVV10 single points for the adatom's vibrations in the DFT code, 2 runs (97 atoms): 1,964 to 2,024 s each on 16 vCPUs (Intel Xeon, Intel Xeon 6975P-C).", "PBEsol relaxation of a bulk metal in the DFT code (1 atoms): 7 s on 8 vCPUs (AMD EPYC).", "PBEsol relaxation of a clean slab, 2 runs (96 atoms): 101 to 1,015 s each on 16 vCPUs (Intel Xeon, Intel Xeon 6975P-C).", "PBEsol single point of a clean slab, with the search for lower states, in the DFT code (96 atoms): 1,478 s on 16 vCPUs (Intel Xeon).", "PBEsol states of a free atom in the DFT code (1 atoms): 13 s on 8 vCPUs (AMD EPYC).", "PBEsol points that settle a minimum, and its search for lower states, in the DFT code (97 atoms): 1,161 s on 16 vCPUs (AMD EPYC 9755).", "PBEsol points that settle a saddle, and its search for lower states, in the DFT code, 2 runs (97 atoms): 959 to 1,179 s each on 16 vCPUs (AMD EPYC, AMD EPYC 9755).", "RPBE relaxation of a bulk metal in the DFT code (1 atoms): 7 s on 8 vCPUs (AMD EPYC).", "RPBE relaxation of a clean slab, 2 runs (96 atoms): 78 to 1,030 s each on 16 vCPUs (AMD EPYC, Intel Xeon Platinum 8488C).", "RPBE single point of a clean slab, with the search for lower states, in the DFT code (96 atoms): 596 s on 16 vCPUs (Intel Xeon).", "RPBE states of a free atom in the DFT code (1 atoms): 13 s on 8 vCPUs (AMD EPYC).", "RPBE points that settle a minimum, and its search for lower states, in the DFT code, 2 runs (97 atoms): 777 to 2,917 s each on 16 vCPUs (Intel Xeon, Intel Xeon 6975P-C).", "RPBE points that settle a saddle, and its search for lower states, in the DFT code, 2 runs (97 atoms): 2,281 to 2,299 s each on 16 vCPUs (AMD EPYC 9755).", "RPBE single points that steer the search in the DFT code, 3 runs (97 atoms): 179 to 1,120 s each on 16 vCPUs (AMD EPYC, Intel Xeon)."]}